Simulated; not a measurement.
{"formula": "HgGa4As4Se", "space_group": "R3m", "property": "point defect", "of": {"defect": "As on Se's site"}, "method": {"name": "DD-RSH-CAM supercell at one k-point, with the atoms held where r²SCAN+rVV10 left them after a search in PBEsol, and corrected for its size", "program": "VASP 6.6.1, with our DFT code for the band gap and the permittivities, our DFT code for the step to the valence-band top, and pydefect 0.10.1 for the correction", "known_error": "This sort of defect wasn't checked systematically, but donors' levels deeper than 0.1 eV were 0.4 eV from measured ones on average, and anion vacancies' 0.2 eV. Any check of this hybrid's levels against measurement, here or in the notes, used r²SCAN's step from the supercell's highest filled level to the valence-band top. None was repeated with the hybrid's own step, which is used here. That step is calculated in our DFT code, and is taken to be the same in VASP."}, "notes": ["Charges from +1 to −1 were calculated, in a supercell of 70 atoms whose images lie 10.7 Å apart. There, at one mean-value k-point, away from Γ, VASP relaxed ten defect structures with PBEsol, and then, with r²SCAN+rVV10, the best at each charge that the defect held. A relaxation stops, often at its first step in the second functional, once it is predicted to gain under 4 meV more in the first or 8 meV in the second, and that gain is counted. One that runs out of steps may have up to 50 meV left. The size correction (after Kumagai and Oba) uses a static permittivity of 14.7 to 15.8 by axis.", "Only the nearest neighbours are listed, so longer bonds may be left out.", "The remaining notes are on the crystal's structure and ground state.", "Without spin–orbit coupling, a narrow gap in r²SCAN+rVV10 of a compound of Sb, Te, Hg or Tl can be too wide as well as too narrow.", "With spin–orbit coupling a gap in r²SCAN+rVV10 is usually too narrow, so it needn't be nearer the real one than the gap without."], "caution": "Some of these results are doubtful; see the notes after them.", "values": {"host_band_gap_eV": 1.15, "stable_charges": [0, -1], "transition_levels": [{"charges": "0/-1", "above_valence_band_eV": null, "below_conduction_band_eV": null}]}, "structure": {"cell": {"a": 4.026, "c": 50.365}, "sites": [["Hg", "3a", 0, 0, 0], ["Ga", "3a", 0, 0, 0.1949], ["Ga", "3a", 0, 0, 0.3992], ["Ga", "3a", 0, 0, 0.5925], ["Ga", "3a", 0, 0, 0.7971], ["As", "3a", 0, 0, 0.0503], ["As", "3a", 0, 0, 0.2436], ["As", "3a", 0, 0, 0.4479], ["As", "3a", 0, 0, 0.8457], ["Se", "3a", 0, 0, 0.6402]], "relaxed_in": "r²SCAN+rVV10", "starting_structure": "a calculated one, made by putting other elements into a structure from the Materials Project or the Crystallography Open Database and relaxing it with the learned potential PET-OMat"}, "ground_state": {"method": "r²SCAN+rVV10", "program": "our DFT code", "energy_above_hull_meV_per_atom": 17, "magnetic_order": "none"}, "notes_on_the_results": {"notes": ["VASP then ran DD-RSH-CAM on three of the defect's structures and on the perfect cell, with the atoms held. Those are the states that were stable in r²SCAN or might become so, and the hybrid hasn't tested any other charge. The valence-band top is the perfect cell's highest level, moved by DD-RSH-CAM's own step from its k-point to the true top, and the gap of 1.2 eV is DD-RSH-CAM's by our DFT code. These values leave out spin–orbit coupling, which narrows the ground state's gap by 0.11 eV. The step from the perfect cell's highest filled level to the valence-band top is 0.22 eV, by two DD-RSH-CAM runs in our DFT code on r²SCAN+rVV10's structures: the perfect supercell at its one k-point, and the crystal's own cell on a k-mesh. Having only one k-point shifts that level, usually downwards through the exact exchange, and counting the step from it cancels that error. DD-RSH-CAM's share of exact exchange falls from 100% at short range to 8% at long range, which is the inverse of the crystal's electronic permittivity, and is half way between at 0.4 Å.", "A carrier is widely spread in the hybrid. In so small a cell its exchange with itself and the size correction then make its level too deep, so that isn't settled. In our tests such acceptors came out 0.15 to 0.35 eV deeper than measured.", "As the Fermi level rises through the gap, the defect's charge goes from 0 to −1. (0/−1) isn't settled, and came out 0.45 eV above the valence-band top and 0.70 eV below the conduction-band bottom. No positive state was found to be stable in the gap (though the crossing (+1/0) lies only 0.19 eV inside the valence band).", "Counting from the valence-band top, the study from r²SCAN+rVV10's energies, in HSE06's gap of 1.0 eV, has (0/−1) at 0.21 eV. That puts (0/−1) 0.77 eV below HSE06's conduction-band bottom.", "At a charge of −1, it has 1 Ga at 2.38 Å and 3 Hg at 2.52 Å, where Se had 1 Ga at 2.40 Å and 3 Hg at 2.68 Å. At a charge of 0, with one unpaired electron and 54% of the atoms' spin on one As and two Se, it has 1 Ga at 2.38 Å and 3 Hg at 2.56 to 2.59 Å, where Se had 1 Ga at 2.40 Å and 3 Hg at 2.68 Å.", "At a charge of 0 a carrier has a wide orbital, which in so small a cell gains up to 0.13 eV too much by exchange with itself, so it may be bound that much less."]}, "run_times": {"this_property": ["Our DFT code, r²SCAN DFPT permittivity and Born charges with their ground state (10 atoms, 196 k-points, further k-points of its own for the field's response): 2.5 min on 16 vCPUs (AMD EPYC).", "Our DFT code, RPA@r²SCAN dielectric matrix at one q-point with its ground state (10 atoms, 4 k-points, 983 empty bands, 150 eV screening cutoff): 21 s on 16 vCPUs (AMD EPYC).", "Our DFT code, DD-RSH-CAM single point (10 atoms, 100 k-points): 1.9 min on 16 vCPUs (AMD EPYC).", "Our DFT code, r²SCAN single point, 2 runs (10 atoms): 11 s (49 k-points) and 15 s (196 k-points) on 4 vCPUs (AMD EPYC).", "Our DFT code, r²SCAN single point with band energies (10 atoms, 121 k-points, bands at 88 k-points): 20 s on 16 vCPUs (AMD EPYC).", "Our DFT code, r²SCAN single point with band energies (10 atoms, 121 k-points, bands at 3 k-points): 15 s on 4 vCPUs (AMD EPYC).", "Our DFT code, HSE06 single point (10 atoms, 100 k-points): 1.9 min on 16 vCPUs (AMD EPYC).", "Our DFT code, r²SCAN single point with band energies (10 atoms, 100 k-points, bands at 4 k-points): 12 s on 4 vCPUs (AMD EPYC).", "Our DFT code, r²SCAN DFPT Γ-point phonons, permittivity and Born charges with their ground state (10 atoms, 196 k-points, further k-points of its own for the field's response): 3.1 min on 16 vCPUs (AMD EPYC).", "pydefect, finite-size charge corrections, 11 runs: 2 to 3 s each on 4 vCPUs (AMD EPYC), summing to 24 s.", "Our DFT code, DD-RSH-CAM single point of the perfect supercell for the step to the valence-band top (70 atoms, 1 k-point): 30 s on 16 vCPUs (Intel Xeon).", "Our DFT code, DD-RSH-CAM single point with band edges for the step to the valence-band top (10 atoms, 98 k-points): 34 s on 16 vCPUs (Intel Xeon).", "Its runs, timed or not, include those on the perfect crystal, and the semilocal search for the defect's structures."]}}